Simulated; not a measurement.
{"formula": "Cs2RbTlI4", "space_group": "P2/m", "property": "orbital make-up of the electronic states", "method": {"name": "r²SCAN+rVV10, with Löwdin's projections of the states", "program": "our DFT code", "known_error": "In our tests on 61 crystals, our DFT code and VASP agreed within 0.05 eV on a centre and 1 point on a share nine times in ten, but another choice of orbitals often changes a share by 10 to 60% of itself, and typically moves a centre by 0.1 eV, or by 0.3 for an early metal's d and 0.7 for a metal's p."}, "notes": ["Our DFT code projects the states on free atoms' orbitals, made orthogonal by Löwdin's method, and our own script averages over energy, so counts and shares are approximate.", "A shell's centre is the mean energy of the middle 80% of its filled states, over all its element's atoms, and its marks are the means around their 10% and 90% points. Its count includes its share of the bonds, so a formally empty shell has one too.", "Energies are from the valence-band top, and states are counted down to −17 eV. A shell may have gaps between its marks, so its centre is a mean and needn't be a level. Weight in a distant band can pull a mark far out, and the centre too.", "The shares of the highest filled and the lowest empty state are means over any states that are degenerate with them. Those within 0.3 eV can differ, since a flatter band nearby can outweigh that state.", "The rest of the states lies in shells that aren't named, such as most elements' outer s, or in no orbital, as between the atoms. Most metals' empty p shells aren't projected on, so their neighbours' counts and shares take in part of that weight.", "The empty d shell of Cs isn't projected on, so the other atoms' shares take in part of that weight.", "These states are calculated without spin–orbit coupling, which would split Cs 5p, I 5p, Rb 4p and Tl 6p.", "The remaining notes are on the crystal's structure and ground state.", "Without spin–orbit coupling, the gap in r²SCAN+rVV10 of a halide of Tl or Pb is typically about 10% too narrow.", "With spin–orbit coupling a gap in r²SCAN+rVV10 is usually too narrow, so it needn't be nearer the real one than the gap without."], "values": {"filled_shells": {"Cs 5p": {"electrons_per_atom": 6.0, "centre_eV": -7.32, "lower_mark_eV": -7.4, "upper_mark_eV": -7.2}, "Rb 4p": {"electrons_per_atom": 6.0, "centre_eV": -9.71, "lower_mark_eV": -9.9, "upper_mark_eV": -9.7}, "Tl 6s": {"electrons_per_atom": 2.0, "centre_eV": -3.63, "lower_mark_eV": -4.2, "upper_mark_eV": -0.1}, "Tl 6p": {"electrons_per_atom": 0.9, "centre_eV": null, "lower_mark_eV": null, "upper_mark_eV": -1.0}, "I 5p": {"electrons_per_atom": 5.6, "centre_eV": -0.86, "lower_mark_eV": -1.4, "upper_mark_eV": -0.4}}, "shares_within_0.3_eV_of_the_valence_band_top_percent": {"I 5p": 78, "Tl 6s": 19, "the rest": 3}, "shares_within_0.3_eV_of_the_conduction_band_bottom_percent": {"Tl 6p": 69, "I 5p": 5, "the rest": 26}, "shares_of_the_highest_filled_state_percent": {"I 5p": 78, "Tl 6s": 20, "the rest": 2}, "shares_of_the_lowest_empty_state_percent": {"Tl 6p": 65, "I 5p": 3, "the rest": 31}}, "structure": {"cell": {"a": 9.034, "b": 5.214, "c": 9.09, "beta": 109.3}, "sites": [["Cs", "1a", 0, 0, 0], ["Cs", "1e", 0.5, 0.5, 0], ["Rb", "1f", 0, 0.5, 0.5], ["Tl", "1g", 0.5, 0, 0.5], ["I", "2m", 0.2495, 0, 0.7301], ["I", "2n", 0.2633, 0.5, 0.2732]], "relaxed_in": "r²SCAN+rVV10", "starting_structure": "a calculated one from the Alexandria database"}, "ground_state": {"method": "r²SCAN+rVV10", "program": "our DFT code", "energy_above_hull_meV_per_atom": 34, "magnetic_order": "none"}, "notes_on_the_results": {"notes": ["Part of Tl 6p lies far down, among the s bands, which pull its lower mark down to −11.1 eV, and can pull its centre too, which comes out at −2.48 eV, so neither is given as a value.", "The highest energy at which Cs 5p holds most of the states is −7.13 eV, and the next band begins 2.90 eV above that. The highest energy at which Rb 4p holds most of the states is −9.63 eV, and the next band begins 2.15 eV above that."]}, "run_times": {"this_property": ["Our DFT code, r²SCAN+rVV10 single point with density of states (8 atoms, 45 k-points, 539-point k-mesh for the density of states): 39 s on 16 vCPUs (Intel Xeon)."]}}